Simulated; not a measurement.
{"formula": "Ti5Si3", "space_group": "P6_3/mcm", "property": "relaxed structure and ground state", "method": {"name": "vdW-DF3-opt2", "program": "VASP 6.6.1", "in_general": "The crystal is relaxed with density functional theory in VASP, a plane-wave PAW code, using vdW-DF3-opt2, a nonlocal van der Waals functional, with spin. DFT starts from a learned potential's guess (PET-MAD or PET-OMat) where that lies near the starting structure, and from the starting structure too where the guess goes far. A few collinear magnetic orders are tried wherever a moment survives, and the relaxation keeps the starting symmetry unless such an order lowers it. All this is at 0 K, for perfectly ordered crystals, without zero-point energy, spin–orbit coupling or a Hubbard U. VASP gives the energies, forces and stresses, and our own optimiser moves the atoms and the cell, with the stress corrected for the finite cutoff."}, "values": {"volume_Å3_per_atom": 15.23, "density_g_per_cm3": 4.41, "formation_energy_eV_per_atom": -0.771, "band_gap_eV": 0.0, "magnetic_order": "none"}, "structure": {"cell": {"a": 7.434, "c": 5.092}, "sites": [["Ti", "4d", "1/3", "2/3", 0], ["Ti", "6g", 0.2494, 0, 0.25], ["Si", "6g", 0.6081, 0, 0.25]], "relaxed_in": "vdW-DF3-opt2", "starting_structure": "a measured one from the Crystallography Open Database", "before_relaxation": {"space_group": "P6_3/mcm", "cell": {"a": 7.465, "c": 5.162}, "sites": [["Ti", "4d", "1/3", "2/3", 0], ["Ti", "6g", 0.23, 0, 0.25], ["Si", "6g", 0.6, 0, 0.25]]}}, "measured": ["Measured at an unlisted temperature: a = 7.465 Å and c = 5.162 Å (Journal of Metals 3, 772, 1951; COD 1541130). The relaxed volume is 2.2% smaller. In the measured cell, the relaxed fractional coordinates put every atom within 0.15 Å of its measured place."], "notes_on_the_results": {"notes": ["Relaxed Ti₅Si₃: space group P6_3/mcm, 16 atoms in the primitive cell, 15.23 Å³ per atom, 4.41 g/cm³", "Neighbours: Ti1 has 8 Ti (2 at 2.55 and 6 at 3.11 Å) and 6 Si at 2.62 Å. Ti2 has 5 Si (2 at 2.55, 1 at 2.67 and 2 at 2.76 Å) and 10 Ti (4 at 3.11, 4 at 3.15 and 2 at 3.21 Å). Si has 9 Ti at 2.55 to 2.76 Å. The shortest Si–Si distance is 3.01 Å.", "Formation energy: −0.771 eV per atom, from ω-Ti (space group P6/mmm; vdW-DF3-opt2 puts this form 12 meV per atom lower than hcp Ti) and Si (space group Fd-3m).", "Magnetism: no moments. No lower state came from starting with parallel spins.", "Band gap (vdW-DF3-opt2): none, so it is a metal. The density of states at the Fermi level, averaged over about 0.1 eV, is 0.54 per eV per atom."]}, "run_times": {"this_calculation": ["VASP, vdW-DF3-opt2 single point, 4 runs (16 atoms): from 74 s (36 k-points, spin-polarised, light settings) to 2.8 min (216 k-points) on 32 vCPUs (Intel Xeon), summing to 7.8 min.", "The learned potential PET-OMat, finite-difference Hessian to precondition DFT's relaxation, 2 runs (16 atoms): 8 to 9 s each on 4 vCPUs (AMD EPYC).", "VASP, vdW-DF3-opt2 relaxation, 2 runs (16 atoms): 3.8 min (96 k-points, 4 steps) and 6.4 min (216 k-points, 3 steps) on 32 vCPUs.", "VASP, vdW-DF3-opt2 single point with band energies (16 atoms, 216 k-points, bands at 72 k-points): 3.9 min on 32 vCPUs (AMD EPYC).", "Together these used 12 vCPU-hours."]}}